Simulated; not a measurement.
{"step": "BH2N(C(CH3)(NCH3))(CH3)* → Me-amd* + BH2*", "abbreviations": {"Me-amd": "N,N'-dimethylacetamidinate, C4H9N2"}, "face": "Ni(111)", "about": "Part of a network of reactions for the thermal atomic layer deposition of Ni on itself. The slab was cut from the crystal at rev-vdW-DF2's lattice (a = 3.497 Å), and is 6.1 Å thick, with its lowest 50% of atoms held. It's a magnet in rev-vdW-DF2, with up to 0.7 μB on an atom, and the learned potentials that proposed its structures take no spin. In rev-vdW-DF2's tests of this slab with Cl, CO and an adatom, a finer k-mesh than the energies' moved an energy of adsorption by up to 0.01 eV (0.8%), a wider cell (where the site was the same) by 0.007 eV (0.4%), and more held layers by 0.01 eV (0.6%), where the percentages are of those energies' mean size. r²SCAN+rVV10 makes the clean slab a stronger magnet than rev-vdW-DF2 does (0.81 μB an atom against 0.65), and can stand apart on it: counted from CH₄ and H₂, it puts a C atom 0.48 eV higher, against at most 0.13 on the pure metals without spin.", "method": "Plane-wave PAW DFT in our DFT code. rev-vdW-DF2 made the structures and vibrations, from starts that learned potentials proposed, and r²SCAN+rVV10, optB88-vdW and RPBE are single points on those structures. optB88-vdW is close kin to rev-vdW-DF2, so their agreement shows little, and RPBE has no dispersion, so it binds large fragments too weakly. A star marks what is adsorbed. Each fragment is alone in its cell on a clean face, where a film that grows is crowded and rough. Energies are electronic, with no zero-point energy unless they say so. The slab is Ni64, with its lowest 32 atoms held, in a cell of 0.85 nm² by 25 Å, with a dipole correction. Its k-mesh is 2×2 shifted for structures and 3×3 shifted for energies, which are extrapolated from a Gaussian smearing of 0.2 eV. Each energy had a search for lower electronic states. rev-vdW-DF2's also tested for a magnet, and the other methods have spin only where it found one. Wavenumbers are with the slab held still, so by the reduced mass the stretch of a bond to one of its atoms is too low, by up to about half where that atom is much the lighter. Reactants and products are each at their lowest found, and apart, from runs that aren't among those timed here. Free molecules and solids were relaxed in rev-vdW-DF2 too, in cells and meshes of their own, and each method has one cutoff for them and the slab. Atoms count as bonded within 1.22 times the sum of their covalent radii plus 0.1 Å, and hollows of different stacking aren't told apart.", "search": "The learned potential PET-MAD began 18 scans and 40 guesses with the bonds half made, and refined the lowest, which it also tried at 24 other places. Another learned potential climbed from 32 copies of the lowest tops. DFT tried 3 of the lowest paths, and a lower one may exist. Moves between sites and conformers are taken to be faster than the step. One calculator jumped between all these structures, which is the likely cause of any warning on its trajectory's energy.", "known_errors": ["Against 15 barriers of small molecules on Ru, Rh, Ir and NiAl, derived from measurements (three are those of functionals that match molecular beams, one of them RPBE), the mean absolute error was 0.41 eV (46% of the mean size) in rev-vdW-DF2, 0.50 (55%) in r²SCAN+rVV10, 0.35 (39%) in optB88-vdW and 0.16 (18%) in RPBE. On average rev-vdW-DF2 put the 7 from the gas 0.56 eV (77%) too low, the 5 splittings on the surface 0.29 eV (31%) too low and the 3 recombinations 0.28 eV (22%) too high. In rev-vdW-DF2, 29 differences between them of over 0.2 eV (0.87 on average) were 58% off, and 86% had the right sign. So rev-vdW-DF2 missed our pass mark (0.2 eV and 25%, with differences under 50% off and 85% right in sign). RPBE met it. Trends between faces are barely tested. No measured case had a halogen, a precursor or a large ligand, or was on Mo or a silicide.", "A random 162 steps were searched again on PET-MAD alone, about three times as hard and from another seed. In rev-vdW-DF2 its top was over 0.1 eV lower (about 14% of a typical barrier) in 24, and that much higher in 11. Only 10 of the lower ones were converged saddles that lead to the products, and those were at most 0.5 eV lower.", "As a test of the program alone, VASP made r²SCAN+rVV10 single points on the same structures for 1099 steps of smaller fragments without spin. Its barriers differed from our DFT code's by a mean 0.004 eV (0.6% of their mean size), and by at most 0.03."], "outcome": "The top is a saddle that was converged on DFT's forces, with a negative curvature along its mode. DFT relaxations from its two sides gave the structures before and after it. Those could stop at 0.05 eV/Å, so either may be a shelf and no true minimum.", "top_above_the_reactants_eV": {"rev-vdW-DF2": 0.88, "r²SCAN+rVV10": 0.93, "optB88-vdW": 0.84, "RPBE": 0.82, "range": "0.11 eV, 13% of their mean size (0.09 eV without RPBE)"}, "top_above_the_free_molecule_eV": {"rev-vdW-DF2": -1.46, "r²SCAN+rVV10": -1.92, "optB88-vdW": -1.47, "RPBE": 0.31, "range": "2.23 eV, 173% of their mean size (0.46 eV without RPBE)", "signs": "differ, but only by RPBE's"}, "reaction_energy_eV": {"rev-vdW-DF2": 0.61, "r²SCAN+rVV10": 0.62, "optB88-vdW": 0.6, "RPBE": 0.54, "range": "0.08 eV, 14% of their mean size (0.02 eV without RPBE)", "signs": "agree"}, "rates": {"about": "By transition-state theory, at kT/h over the highest in free energy of the top and the two sides, with no tunnelling, diffusion or count of equivalent paths. Where two fragments meet, a constant is per site, and is to be multiplied by both coverages. The adsorbate's atoms vibrate harmonically on a rigid slab, with imaginary modes and those under 50 cm⁻¹ raised to that, which understates the entropy of what is loosely bound.", "°C": [200, 300, 400], "forward": {"rev-vdW-DF2_zero_point_change_to_the_top_eV": -0.08, "rev-vdW-DF2_prefactor_over_the_top_at_300_°C_per_s": "1.4e+13", "log10_rate_constant_per_s": {"rev-vdW-DF2": [4.5, 6.1, 7.2], "r²SCAN+rVV10": [4.0, 5.7, 6.9], "optB88-vdW": [5.0, 6.5, 7.5], "RPBE": [5.1, 6.6, 7.6], "range": [1.1, 0.9, 0.7], "range_without_RPBE": [1.0, 0.8, 0.6]}}, "backward": {"rev-vdW-DF2_zero_point_change_to_the_top_eV": 0.02, "rev-vdW-DF2_prefactor_over_the_top_at_300_°C_per_s": "2.1e+12", "log10_rate_constant_per_s": {"rev-vdW-DF2": [9.3, 9.8, 10.2], "r²SCAN+rVV10": [8.8, 9.4, 9.8], "optB88-vdW": [9.5, 10.0, 10.4], "RPBE": [9.1, 9.7, 10.1], "range": [0.7, 0.6, 0.6], "range_without_RPBE": [0.7, 0.6, 0.6]}}, "from_the_gas": {"about": "Of an ideal gas that is trapped at every collision, and then either leaves or takes this step, on 15 sites a nm².", "collisions_per_site_and_s_at_10_Pa": [8200.0, 7400.0, 6800.0], "log10_chance_per_collision": {"rev-vdW-DF2": [0.0, 0.0, 0.0], "r²SCAN+rVV10": [0.0, 0.0, 0.0], "optB88-vdW": [0.0, 0.0, 0.0], "RPBE": [-9.3, -8.7, -8.2], "range": [9.3, 8.7, 8.2], "range_without_RPBE": [0.0, 0.0, 0.0]}}}, "in_rev-vdW-DF2": {"apart": {"BH2N(C(CH3)(NCH3))(CH3)*": "B to 3 Ni; H to 1 Ni (×2); N to 1 Ni (×2)", "BH2*": "B to 3 Ni; H to 1 Ni", "Me-amd*": "N to 1 Ni; N to 2 Ni"}, "along_the_path": {"before": {"eV_against_the_top_on_the_structures_mesh": -0.88, "parting_B1–N4_Å": 1.51, "bonded": "B to 3 Ni; H to 1 Ni (×2); N to 1 Ni (×2)"}, "top": {"eV_against_the_top_on_the_structures_mesh": 0.0, "parting_B1–N4_Å": 2.5, "bonded": "B to 3 Ni; H to 1 Ni; N to 1 Ni (×2)"}, "after": {"eV_against_the_top_on_the_structures_mesh": -0.19, "parting_B1–N4_Å": 3.0, "bonded": "B to 3 Ni; H to 1 Ni; N to 2 Ni; N to 1 Ni"}}, "at_the_top": {"bonds_to_the_slab_Å": {"B1–Ni(s)": [1.96, 1.97, 2.17], "H2–Ni(s)": [1.61], "N4–Ni(s)": [1.94], "N14–Ni(s)": [1.92]}, "own_bonds_Å": {"B1–H2": 1.33, "B1–H3": 1.21, "N4–C5": 1.47, "N4–C9": 1.35, "C9–C10": 1.51, "C9–N14": 1.33, "N14–C15": 1.46}, "bader_charge_e": -0.46, "bader_charges_e": {"B1": 0.87, "N4": -1.07, "C5": 0.32, "C9": 1.01, "C10": 0.02, "N14": -1.09, "C15": 0.32}, "work_function_eV": {"clean": 5.33, "with_it": 3.89}, "d_band_centre_of_the_bonded_atoms_when_clean_eV": -1.46, "moment_of_the_cell_μB": {"clean": 41.45, "with_it": 40.6}, "largest_move_of_a_slab_atom_Å": 0.25, "wavenumbers_cm-1": "50i 60 95 101 106 171 185 189 222 228 249 267 355 363 428 485 504 523 539 578 617 742 811 958 1000 1020 1064 1075 1096 1124 1137 1345 1355 1360 1371 1396 1406 1419 1425 1428 1435 1457 1480 1770 2504 2873 2893 2920 2947 2953 2955 2968 3027 3062", "structure_Å": "B1 0.00 0.00 1.49; H2 0.30 -1.28 1.68; H3 -0.34 0.44 2.55; N4 2.25 0.94 2.06; C5 1.95 2.15 2.84; H6 1.48 1.91 3.81; H7 1.24 2.77 2.28; H8 2.85 2.76 3.01; C9 2.87 -0.07 2.69; C10 3.31 0.10 4.12; H11 3.65 1.13 4.30; H12 4.14 -0.57 4.36; H13 2.49 -0.11 4.82; N14 3.10 -1.21 2.04; C15 3.64 -2.34 2.79; H16 4.72 -2.24 2.99; H17 3.51 -3.26 2.19; H18 3.11 -2.50 3.74; Ni(s) -0.93 0.89 0.00; Ni(s) 0.31 -1.33 0.07; Ni(s) 1.57 0.87 0.25; Ni(s) 2.87 -1.32 0.14"}}, "notes": ["No barrier was sought between the gas and its adsorbed state."], "run_times": ["a search for a fragment's poses with the learned potential PET-MAD (82 atoms): 1,046 s on 16 vCPUs (Intel Xeon).", "a search for a step's saddles with the learned potential PET-MAD (82 atoms): 1,421 s on 16 vCPUs (Intel Xeon).", "rev-vdW-DF2 search for a saddle and its ends in our DFT code, with the learned potential PET-MAD choosing the steps (82 atoms): 1,604 s on 16 vCPUs (Intel Xeon).", "rev-vdW-DF2 relaxation of a slab in our DFT code (64 atoms): 78 s on 16 vCPUs (AMD EPYC).", "rev-vdW-DF2 single point on a slab in our DFT code, with a search for lower electronic states, 3 runs (64 to 82 atoms): 123 to 237 s each on 16 vCPUs (AMD EPYC).", "r²SCAN+rVV10 single point on a slab in our DFT code, with a search for lower electronic states, 2 runs (64 to 82 atoms): 859 to 1,252 s each on 16 vCPUs (AMD EPYC, Intel Xeon).", "optB88-vdW single point on a slab in our DFT code, with a search for lower electronic states, 2 runs (64 to 82 atoms): 194 to 463 s each on 16 vCPUs (AMD EPYC, Intel Xeon).", "RPBE single point on a slab in our DFT code, with a search for lower electronic states, 2 runs (64 to 82 atoms): 187 to 294 s each on 16 vCPUs (AMD EPYC, Intel Xeon).", "searches for saddles and their ends with a learned potential, and not DFT (82 atoms): 15 s on one shared H100.", "rev-vdW-DF2 force constants of an adsorbate by finite differences in our DFT code, 3 runs (82 atoms): 744 to 1,589 s each on 16 vCPUs (AMD EPYC, Intel Xeon)."]}